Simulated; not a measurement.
{"title": "Selective deposition: RuO₄ [ruthenium tetroxide] on a layer of the inhibitor HCOOH [formic acid] on methylated amorphous SiO₂ (a model of SiOCH), with 2.8 Si–CH₃ and 1.4 OH per nm²", "layer": {"each_molecule_binds_by": "HCOOH + OH* → CHO₂* + H₂O", "molecules_in_the_full_cell": 2, "molecules_per_nm2": 1.4, "note": "The layer is taken as given here, whether or not it would form and last at a process's temperature."}, "notation": "A star marks what is bound to the surface, and an inhibitor's group is written as its formula in square brackets.", "series": [{"series": "Selective deposition: RuO₄ [ruthenium tetroxide] on a layer of HCOOH [formic acid] on each surface", "what_changes": "the surface"}, {"series": "Selective deposition: each precursor on a layer of HCOOH [formic acid] on methylated amorphous SiO₂ (a model of SiOCH), with 2.8 Si–CH₃ and 1.4 OH per nm²", "what_changes": "the precursor"}, {"series": "Selective deposition: RuO₄ [ruthenium tetroxide] on a layer of each inhibitor on methylated amorphous SiO₂ (a model of SiOCH), with 2.8 Si–CH₃ and 1.4 OH per nm²", "what_changes": "the inhibitor"}], "method": {"slab": "The slab was cut from a glass that the learned potential PET-MAD-S 1.6 quenched from the melt, and that r²SCAN+rVV10 relaxed to zero stress. Its lower part is held, and the cut bonds there are capped with H or OH. That potential chose which silanols to condense, and CH₃ then took the place of four of the six OH that were left. One OH lies in the open, and the other is sheltered, on a Si that also bears a CH₃. r²SCAN+rVV10 relaxed that, and found none of a learned potential's annealed forms lower. Learned potentials proposed the layer's packing. For this record DFT relaxed all but the 34 held atoms of the slab's 113 (Si₂₉C₆H₂₀O₅₈), in a periodic cell of 12.05 by 12.04 Å at 91° (1.45 nm²) that is 25 Å high. Those atoms and that height are the full layer's.", "dft": "Plane-wave PAW DFT, with a cutoff of 540 eV (around which the plane waves fade out), the Γ point alone, Gaussian smearing of 0.01 eV and a dipole correction. Each gas is one molecule in a box, at the same cutoff. Structures were converged on r²SCAN+rVV10's own forces, to 0.05 eV/Å, or at worst 0.1, unless a doubt says otherwise, by our optimiser, in which a learned potential only chooses the next point. Each energy is then a single point with a search for lower electronic states, magnetic ones included. The values in HSE06-D3(BJ), optB88-vdW, rev-vdW-DF2 and ωB97M-V are such single points on r²SCAN+rVV10's structures, and not those methods' own minima or saddles.", "search": "The structures were proposed by the potential PET-MAD (PET-MAD-S 1.6, learned from r²SCAN without spin), with D3(BJ) added. For binding, the whole precursor was dropped on the layer from up to 32 starts, and the lowest were briefly annealed with the layer. A reaction's own start counts as bound too, unless the potential's way in to it has a hump that would hinder it. A lower start behind such a hump is noted, or listed as a reaction if it binds by over 1.8 eV. Each search's energies count from the lowest, in DFT, of a few forms of the layer alone, among them any lower one that it had itself made. These reactions were searched, unless a note says otherwise: the sort that is fastest on the clean face and up to two others, at the roomiest places that the layer leaves, and the likeliest of a few sorts of attack on the inhibitor. For each, the precursor was lowered into the layer from up to 32 starts, held with its bonds half made, and annealed. The lowest structures were climbed to saddles, or scanned along those bonds. Where the top was low, the precursor was also drawn back out by stages, to look for a higher point on its way in. DFT then converged the best path's top and its products, but didn't follow the path between them. A saddle has a negative curvature in DFT along the reacting bonds, and may have soft unstable motions besides. Where none was reached, the top is a structure that springs held, without the springs' energy, which can lie above or below the true saddle. Where the way in has a top too, the values are for the one whose free energy at 500 K is estimated to be higher, and each rate takes whichever is higher by its own method and temperature. A second learned potential also annealed some of the best structures, and its structure is used where DFT found that clearly lower. A lower pose or path, or another reaction altogether, may exist.", "states": "All of these are r²SCAN+rVV10's, unless a key names another method. An atom's number is its place in the cell, and a bonded neighbour is any atom within about 1.3 times the sum of the covalent radii, which at a saddle can be a mere contact. Energies count from the surface before the step, with any arriving gas far away. Atoms' moments are Hirshfeld's. A slab's gap and edges are those of the whole thin slab at its k-points, surface states and underside included, so they aren't the material's own. The dipole is the whole cell's, and is positive where its positive end is on top. The room above a site is the mean distance to the inhibitors' nearest heavy atom from points 1.5, 3 and 4.5 Å above it, each counted up to 6 Å. Positions are those of the precursor and the atoms that hold it, with the vacuum along +z.", "rates": "Rates are by transition-state theory, from each named method's energies on r²SCAN+rVV10's structures, with a value for each temperature. The spread is the range of the methods' logarithms. rev-vdW-DF2 and optB88-vdW are close kin, so their agreement shows little. Gases are ideal, with their translation, rigid rotation, symmetry number and spin. Calculated vibrations are r²SCAN+rVV10's harmonic ones, of the whole molecule and of the surface's light atoms that it engages. A small imaginary one counts as real, and any under 50 cm⁻¹ is raised to that. Vibrations from the clean face are r²SCAN+rVV10's harmonic ones for the same sort of state without the inhibitor, so they leave out any entropy that crowding takes. Estimated vibrations come from a rule of ours, which turns a gas's rigid motions into soft vibrations and is fitted to calculated ones, so their prefactors are only typical ones. On 919 calculated states, most of them outside that fit, it misses the free energy's thermal part by 12% on average (about 13-fold in a rate at 280 °C), and by far more with bulky ligands, so it's shifted to match a like calculated state where there is one. Every site is taken to cover 0.2 nm², to match the calculated one, to ignore its neighbours and to trap each molecule that strikes it while it's empty. Desorption follows from that by detailed balance. “At once” marks a constant over kT/h, about 10¹³ s⁻¹, where this theory fails and no spread is given. A reaction's rate is how fast an unreacted site is converted for good, if that were its only reaction. A product can fall back until its by-product leaves, or until a further step uses it up, which is assumed to take a second. Only the time that a site spends unreacted is counted, so a rate can exceed that step's. The rate includes the wait for a molecule, so it can't exceed the collisions, and methods that all reach that limit may still differ on the barrier. Tunnelling, other conformers and a weakly bound molecule's free gliding are left out, so the spread isn't the whole error. These are single steps on an ideal face, and not rates of growth."}, "known_errors": ["This method's transition states missed our check against measurements: r²SCAN+rVV10 put 18 of 19, mostly of small molecules on silicon and metals, lower against the gas than experiments do, and was off by 0.38 eV on average (76% of their mean size, or 3.7 decades in a rate at 250 °C), and rev-vdW-DF2 by 0.30 eV (59%). A second check judged r²SCAN+rVV10's mean errors by pass marks that we fixed beforehand. Its measurements are mostly of small molecules, and its desorptions mostly of weakly bound ones, near 200 K. The 55 free-energy barriers to desorption from metals were 22% off, mostly too high, which passes, but is no better than guessing one value for all (rev-vdW-DF2 was 30% off, mostly too low, and misses). Without Au and Ag r²SCAN+rVV10's error is 32%, which would miss. The 31 on bare oxides and graphite were 18% off, which passes (rev-vdW-DF2 was 29% off, and misses). The 20 prefactors of desorption were 1.5 decades off, mostly too high, which only just passes, but is no better than guessing one value for all. The 16 free-energy barriers to a first reaction on metals were 26% off, mostly too low, which misses (rev-vdW-DF2 was 26% off, mostly too low, and misses). The 14 free-energy barriers to a layer's decomposition on metals were 51% off, mostly too high, which misses, and is no better than guessing one value for all (rev-vdW-DF2 was 50% off, and misses). The worst was four times too high, in a perfect layer that left its fragments no free site, and 3 more layers gave no value. The 10 chances that a precursor reacts at a collision were 4.2 decades off, too high in 8, which misses, and is no better than guessing one value for all (rev-vdW-DF2 was 4.0 decades off, too high in 8, and misses). About half of those references are our estimates from the dose that saturates a face, whereas the calculation is for its best site. The 12 chances that H₂ or CH₄ reacts at a collision with a metal were 1.6 decades off, too high in 12, which passes (rev-vdW-DF2 was 1.0 decades off, too high in 10, and passes). The 43 full layers' densities were 27% off, which misses. On metals the outcome was right for 42 of 43 molecules that react on heating, and 18 of 27 that leave whole, which misses. Another 5 of its slowest cases hadn't ended. No rate was checked for a precursor of Mo, Ru or Hf, on a native oxide, or for any precursor on a layer.", "The layer is one packing in a small periodic cell, on an ideal slab, and a missing molecule repeats in every cell. A real layer has a range of gaps, and boundaries and dirt, and can spread aside to make room. A co-reactant can also change it, as by hydrolysing a silane's remaining ligands. So these numbers don't say whether a real film grows. No barrier in a layer has been checked against a measurement.", "Forty cases on layers were searched again, from another seed and with twice the effort. In r²SCAN+rVV10, 76 bound states moved by 0.06 eV on average (5% of the binding), and three were lower by 0.2 to 0.9 eV. 126 reactions' tops moved by 0.15 eV (13% of their mean distance from the gas's level): 12 were lower by 0.2 to 1.3 eV, and 14 higher by 0.2 to 1.0. So the fastest rate at 250 °C moved over a hundredfold on 17 of 75 faces. Both searches share their potentials and their rules for sites, and can miss the same path.", "Outside the rates, energies are electronic ones, extrapolated to no smearing, with no zero-point, thermal or entropy terms and no spin–orbit coupling. They hold for this slab and coverage, and the slab's size wasn't varied for this case.", "These are calculated steps on ideal slabs, and no forecast of whether or where a film grows, even where the methods agree. A rule that we built on such steps called 22 of 50 published cases of selective deposition rightly (44%), where always saying “no selectivity” gets 25.", "The SiOCH slab may not be in its lowest form. "], "doubts": ["This is one patch of 1.5 nm² of one glass, whose sites differ from each other and from other patches'. It has strained small rings, and hollows about 5 Å deep. Its methyls are all on top, where a real low-k film also has them inside, and often pores."], "on_the_full_layer": {"the_layer_alone": {"room_above_the_roomiest_site_Å": 5.3, "gap_eV": {"r²SCAN+rVV10": 5.64, "HSE06-D3(BJ)": 7.04}, "band_edges_from_the_vacuum_eV": {"r²SCAN+rVV10": {"highest_filled": -7.33, "lowest_empty": -1.69}, "HSE06-D3(BJ)": {"highest_filled": -8.23, "lowest_empty": -1.2}}, "dipole_e_Å": -0.09}, "binding": {"value": {"quantity": "adsorption energy of the whole precursor, which is negative where it binds", "eV": {"r²SCAN+rVV10": -0.56, "HSE06-D3(BJ)": -0.6, "optB88-vdW": -0.62, "rev-vdW-DF2": -0.39, "ωB97M-V": -0.54}, "agreement": "The slab's 5 methods with dispersion agree on the sign, and span 0.23 eV, or 41% of r²SCAN+rVV10's value."}, "held_by": "no bond or hydrogen bond, going by distances", "shortest_distances_Å": {"its O to an inhibitor's C": 2.83}, "height_of_its_Ru_above_the_undisturbed_layer's_highest_heavy_atom_Å": -1.9, "bader_charge_of_the_bound_molecule_e": -0.04}, "reactions": [{"sort": "addition of the face's C–H to two of its oxo ligands", "equation": "C–H* + RuO₄ → C–(RuO₄·H)*", "outcome": "DFT converged a saddle, which in the learned potential leads from the whole precursor to the products. On the way in between the inhibitors, the potential found no hump that lay above both its own top of the reaction and a level 1.1 eV under the gas.", "values": [{"quantity": "energy of the saddle, from the layer and the gas apart", "eV": {"r²SCAN+rVV10": 0.82, "HSE06-D3(BJ)": 0.65, "optB88-vdW": 0.71, "rev-vdW-DF2": 0.88, "ωB97M-V": 0.82}, "agreement": "The slab's 5 methods with dispersion agree on the sign, and span 0.23 eV, or 28% of r²SCAN+rVV10's value."}, {"quantity": "barrier, from the bound precursor to the saddle", "eV": {"r²SCAN+rVV10": 1.37, "HSE06-D3(BJ)": 1.25, "optB88-vdW": 1.34, "rev-vdW-DF2": 1.27, "ωB97M-V": 1.36}, "agreement": "The slab's 5 methods with dispersion span 0.12 eV, or 9% of r²SCAN+rVV10's value."}, {"quantity": "that top less the same reaction's on the clean face, each from its own reactants apart, in its own cell and at its own best site, which needn't be the same one", "eV": {"r²SCAN+rVV10": 0.03, "HSE06-D3(BJ)": 0.06, "optB88-vdW": 0.03, "rev-vdW-DF2": 0.05, "ωB97M-V": 0.03}, "agreement": "The slab's 5 methods with dispersion agree on the sign, and span 0.03 eV."}, {"quantity": "reaction energy with all the products on the surface, from the layer and the gas apart", "eV": {"r²SCAN+rVV10": -1.18, "HSE06-D3(BJ)": -2.01, "optB88-vdW": -1.1, "rev-vdW-DF2": -0.93, "ωB97M-V": -2.41}, "agreement": "The slab's 5 methods with dispersion agree on the sign, and span 1.48 eV, or 125% of r²SCAN+rVV10's value."}], "notes": ["In ωB97M-V the atoms' moments differ much from r²SCAN+rVV10's in the reaction's top."], "states": [{"state": "the reaction's top", "energy_eV": 0.82, "lengths_Å": {"H92–O118": 1.11, "O117–C90": 2.24, "C90–H92": 1.51}, "height_of_its_Ru_above_the_undisturbed_layer's_highest_heavy_atom_Å": -1.4, "bonded_neighbours_Å": {"C90": "H91 1.08, H93 1.09, Si79 1.86", "H92": "O118 1.11", "O117": "Ru114 1.73", "O118": "H92 1.11, Ru114 1.79"}, "bader_charges_e": {"C90": -0.84, "H92": 0.45, "O117": -0.64, "O118": -0.81}, "gap_eV": {"r²SCAN+rVV10": 1.94, "HSE06-D3(BJ)": 2.92}, "dipole_e_Å": -0.2}, {"state": "the products on the surface", "energy_eV": -1.18, "lengths_Å": {"H92–O118": 0.98, "O117–C90": 1.43, "C90–H92": 3.62}, "height_of_its_Ru_above_the_undisturbed_layer's_highest_heavy_atom_Å": -0.6, "bonded_neighbours_Å": {"C90": "H91 1.09, H93 1.10, O117 1.43, Si79 1.89", "H92": "O118 0.98", "O117": "C90 1.43, Ru114 1.87", "O118": "H92 0.98, Ru114 1.87"}, "bader_charges_e": {"C90": -0.19, "H92": 0.59, "O117": -0.96, "O118": -0.96}, "gap_eV": {"r²SCAN+rVV10": 1.72, "HSE06-D3(BJ)": 3.18}, "dipole_e_Å": -0.29}]}, {"sort": "an attack at a C–H bond of the inhibitor's, whose carbon is bonded to O", "equation": "[CO₂]H* + RuO₄ → [CO₂]ORuO₂(OH)*", "outcome": "DFT converged a saddle, which in the learned potential leads from the whole precursor to the products. On the way in between the inhibitors, the potential found no hump that lay above both its own top of the reaction and a level 1.1 eV under the gas.", "values": [{"quantity": "energy of the saddle, from the layer and the gas apart", "eV": {"r²SCAN+rVV10": 0.34, "HSE06-D3(BJ)": 0.3, "optB88-vdW": 0.26, "rev-vdW-DF2": 0.37, "ωB97M-V": 0.65}, "agreement": "The slab's 5 methods with dispersion agree on the sign, and span 0.39 eV, or 115% of r²SCAN+rVV10's value."}, {"quantity": "barrier, from the bound precursor to the saddle", "eV": {"r²SCAN+rVV10": 0.9, "HSE06-D3(BJ)": 0.91, "optB88-vdW": 0.88, "rev-vdW-DF2": 0.76, "ωB97M-V": 1.19}, "agreement": "The slab's 5 methods with dispersion span 0.43 eV, or 48% of r²SCAN+rVV10's value."}, {"quantity": "reaction energy with all the products on the surface, from the layer and the gas apart", "eV": {"r²SCAN+rVV10": -1.98, "HSE06-D3(BJ)": -2.81, "optB88-vdW": -1.68, "rev-vdW-DF2": -1.52, "ωB97M-V": -3.19}, "agreement": "The slab's 5 methods with dispersion agree on the sign, and span 1.67 eV, or 84% of r²SCAN+rVV10's value."}], "states": [{"state": "the reaction's top", "energy_eV": 0.34, "lengths_Å": {"H113–O115": 1.25, "C111–O116": 2.11, "C111–H113": 1.31}, "height_of_its_Ru_above_the_undisturbed_layer's_highest_heavy_atom_Å": -0.6, "bonded_neighbours_Å": {"C111": "O110 1.19, O112 1.32, H113 1.31", "H113": "O115 1.25, C111 1.31", "O115": "H113 1.25, Ru114 1.76", "O116": "Ru114 1.73"}, "bader_charges_e": {"C111": 1.71, "H113": 0.35, "O115": -0.71, "O116": -0.66}, "gap_eV": {"r²SCAN+rVV10": 1.8, "HSE06-D3(BJ)": 2.77}, "dipole_e_Å": -0.41}, {"state": "the products on the surface", "energy_eV": -1.98, "lengths_Å": {"H113–O115": 0.99, "C111–O116": 1.33, "C111–H113": 2.35}, "height_of_its_Ru_above_the_undisturbed_layer's_highest_heavy_atom_Å": -1.4, "bonded_neighbours_Å": {"C111": "O110 1.21, O112 1.33, O116 1.33", "H113": "O115 0.99", "O115": "H113 0.99, Ru114 1.86", "O116": "C111 1.33, Ru114 1.96"}, "bader_charges_e": {"C111": 2.35, "H113": 0.63, "O115": -0.95, "O116": -1.09}, "gap_eV": {"r²SCAN+rVV10": 1.48, "HSE06-D3(BJ)": 2.97}, "dipole_e_Å": -0.59}], "positions_Å": {"the reaction's top": "O110 11.58 -1.00 16.71; C111 11.82 0.15 16.50; O112 11.16 1.03 15.77; H113 12.58 0.83 17.32; Ru114 14.74 1.44 16.64; O115 13.44 1.60 17.82; O116 13.76 0.39 15.68; O117 15.03 2.89 15.84; O118 16.05 0.63 17.29"}}], "not_searched": ["The clean face's reaction O–H* + RuO₄ → O–RuO₃(OH)* wasn't searched here."], "rates": {"celsius": [150, 250, 350], "gas_pressure_Pa": 10, "log10_collisions_with_a_site_per_second": [4.3, 4.3, 4.2], "the_whole_molecule": {"vibrations": "estimated", "entropy_of_adsorption_J_per_mol_K_at_250_C_and_1_bar": -141, "desorption": {"log10_prefactor_per_second_at_250_C": 15.4, "arrhenius_activation_energy_eV_at_250_C": {"r²SCAN+rVV10": 0.44, "rev-vdW-DF2": 0.28, "optB88-vdW": 0.51, "HSE06-D3(BJ)": 0.49, "ωB97M-V": 0.43}, "log10_rate_constant_per_second": {"r²SCAN+rVV10": [10.1, 11.1, 11.8], "rev-vdW-DF2": [12.0, 12.7, "at once"], "optB88-vdW": [9.3, 10.5, 11.3], "HSE06-D3(BJ)": [9.6, 10.7, 11.4], "ωB97M-V": [10.3, 11.3, 11.9], "spread": [2.7, 2.2, null]}}, "log10_share_of_sites_taken_if_it_did_not_react": {"r²SCAN+rVV10": [-5.8, -6.9, -7.6], "rev-vdW-DF2": [-7.7, -8.5, -8.9], "optB88-vdW": [-5.0, -6.2, -7.0], "HSE06-D3(BJ)": [-5.3, -6.4, -7.2], "ωB97M-V": [-6.0, -7.0, -7.7], "spread": [2.7, 2.3, 1.9]}}, "reactions": [{"equation": "C–H* + RuO₄ → C–(RuO₄·H)*", "vibrations": "from the clean face and estimated", "over_its_transition_state_from_the_bound_molecule": {"log10_prefactor_per_second_at_250_C": 11.4, "log10_rate_constant_per_second": {"r²SCAN+rVV10": [-3.5, -0.7, 1.3], "rev-vdW-DF2": [-2.3, 0.3, 2.1], "optB88-vdW": [-3.1, -0.3, 1.6], "HSE06-D3(BJ)": [-2.1, 0.5, 2.2], "ωB97M-V": [-3.3, -0.5, 1.4], "spread": [1.4, 1.2, 0.9]}}, "log10_rate_per_site_per_second_if_it_were_the_only_reaction": {"r²SCAN+rVV10": [-9.3, -7.5, -6.3], "rev-vdW-DF2": [-10.1, -8.1, -6.9], "optB88-vdW": [-8.1, -6.5, -5.6], "HSE06-D3(BJ)": [-7.4, -6.0, -5.0], "ωB97M-V": [-9.3, -7.5, -6.3], "spread": [2.7, 2.1, 1.9]}}, {"equation": "[CO₂]H* + RuO₄ → [CO₂]ORuO₂(OH)*, where the inhibitor's group is in square brackets", "vibrations": "calculated and estimated", "over_its_transition_state_from_the_bound_molecule": {"log10_prefactor_per_second_at_250_C": 11.9, "arrhenius_activation_energy_eV_at_250_C": {"r²SCAN+rVV10": 0.78, "rev-vdW-DF2": 0.64, "optB88-vdW": 0.76, "HSE06-D3(BJ)": 0.79, "ωB97M-V": 1.07}, "log10_rate_constant_per_second": {"r²SCAN+rVV10": [2.6, 4.3, 5.6], "rev-vdW-DF2": [4.2, 5.7, 6.7], "optB88-vdW": [2.8, 4.5, 5.7], "HSE06-D3(BJ)": [2.5, 4.3, 5.5], "ωB97M-V": [-0.8, 1.6, 3.2], "spread": [5.0, 4.1, 3.5]}}, "log10_reverse_rate_constant_per_second": {"r²SCAN+rVV10": [-12.5, -7.6, -4.2], "rev-vdW-DF2": [-7.4, -3.4, -0.7], "optB88-vdW": [-8.0, -3.9, -1.1], "HSE06-D3(BJ)": [-21.9, -15.2, -10.6], "ωB97M-V": [-30.6, -22.2, -16.5], "spread": [23.2, 18.8, 15.8]}, "log10_chance_that_a_colliding_molecule_reacts_before_it_leaves": {"r²SCAN+rVV10": [-7.5, -6.8, -6.2], "rev-vdW-DF2": [-7.8, -7.0, -6.5], "optB88-vdW": [-6.5, -6.0, -5.6], "HSE06-D3(BJ)": [-7.0, -6.4, -5.9], "ωB97M-V": [-11.1, -9.7, -8.7], "spread": [4.6, 3.7, 3.1]}, "log10_rate_per_site_per_second_if_it_were_the_only_reaction": {"r²SCAN+rVV10": [-3.2, -2.5, -2.0], "rev-vdW-DF2": [-3.5, -2.7, -2.3], "optB88-vdW": [-2.2, -1.7, -1.4], "HSE06-D3(BJ)": [-2.7, -2.1, -1.7], "ωB97M-V": [-6.8, -5.5, -4.5], "spread": [4.6, 3.8, 3.1]}}]}}, "on_the_layer_with_one_molecule_missing": {"the_layer_alone": {"room_above_the_roomiest_site_Å": 6.0, "gap_eV": {"r²SCAN+rVV10": 5.84, "HSE06-D3(BJ)": 7.17}, "band_edges_from_the_vacuum_eV": {"r²SCAN+rVV10": {"highest_filled": -7.23, "lowest_empty": -1.39}, "HSE06-D3(BJ)": {"highest_filled": -8.14, "lowest_empty": -0.97}}, "dipole_e_Å": 0.05}, "binding": {"value": {"quantity": "adsorption energy of the whole precursor, which is negative where it binds", "eV": {"r²SCAN+rVV10": -0.58, "HSE06-D3(BJ)": -0.64, "optB88-vdW": -0.66, "rev-vdW-DF2": -0.43, "ωB97M-V": -0.56}, "agreement": "The slab's 5 methods with dispersion agree on the sign, and span 0.23 eV, or 40% of r²SCAN+rVV10's value."}, "held_by": "no bond or hydrogen bond, going by distances", "shortest_distances_Å": {"its O to an inhibitor's C": 2.84}, "height_of_its_Ru_above_the_undisturbed_layer's_highest_heavy_atom_Å": -0.8, "bader_charge_of_the_bound_molecule_e": -0.04}, "reactions": [{"sort": "addition of the face's C–H to two of its oxo ligands", "equation": "C–H* + RuO₄ → C–(RuO₄·H)*", "outcome": "DFT converged a saddle, which in the learned potential leads from the whole precursor to the products. On the way in between the inhibitors, the potential found no hump that lay above both its own top of the reaction and a level 1.1 eV under the gas.", "values": [{"quantity": "energy of the saddle, from the layer and the gas apart", "eV": {"r²SCAN+rVV10": 0.78, "HSE06-D3(BJ)": 0.63, "optB88-vdW": 0.66, "rev-vdW-DF2": 0.82, "ωB97M-V": 0.79}, "agreement": "The slab's 5 methods with dispersion agree on the sign, and span 0.19 eV, or 24% of r²SCAN+rVV10's value."}, {"quantity": "barrier, from the bound precursor to the saddle", "eV": {"r²SCAN+rVV10": 1.36, "HSE06-D3(BJ)": 1.27, "optB88-vdW": 1.32, "rev-vdW-DF2": 1.25, "ωB97M-V": 1.35}, "agreement": "The slab's 5 methods with dispersion span 0.11 eV, or 8% of r²SCAN+rVV10's value."}, {"quantity": "that top less the same reaction's on the clean face, each from its own reactants apart, in its own cell and at its own best site, which needn't be the same one", "eV": {"r²SCAN+rVV10": 0.0, "HSE06-D3(BJ)": 0.03, "optB88-vdW": -0.02, "rev-vdW-DF2": 0.0, "ωB97M-V": 0.0}, "agreement": "The slab's 5 methods with dispersion lie on both sides of zero, and span 0.05 eV."}, {"quantity": "reaction energy with all the products on the surface, from the layer and the gas apart", "eV": {"r²SCAN+rVV10": -0.9, "HSE06-D3(BJ)": -1.73, "optB88-vdW": -0.8, "rev-vdW-DF2": -0.63, "ωB97M-V": -2.12}, "agreement": "The slab's 5 methods with dispersion agree on the sign, and span 1.49 eV, or 166% of r²SCAN+rVV10's value."}], "notes": ["In ωB97M-V the atoms' moments differ much from r²SCAN+rVV10's in the reaction's top."], "states": [{"state": "the reaction's top", "energy_eV": 0.78, "lengths_Å": {"H93–O115": 1.12, "O113–C90": 2.31, "C90–H93": 1.48}, "height_of_its_Ru_above_the_undisturbed_layer's_highest_heavy_atom_Å": -0.2, "bonded_neighbours_Å": {"C90": "H92 1.08, H91 1.09, Si79 1.85", "H93": "O115 1.12", "O113": "Ru112 1.73", "O115": "H93 1.12, Ru112 1.78"}, "bader_charges_e": {"C90": -0.86, "H93": 0.45, "O113": -0.64, "O115": -0.81}, "gap_eV": {"r²SCAN+rVV10": 1.91, "HSE06-D3(BJ)": 2.86}, "dipole_e_Å": -0.05}, {"state": "the products on the surface", "energy_eV": -0.9, "lengths_Å": {"H93–O115": 0.97, "O113–C90": 1.44, "C90–H93": 2.42}, "height_of_its_Ru_above_the_undisturbed_layer's_highest_heavy_atom_Å": 0.2, "bonded_neighbours_Å": {"C90": "H92 1.09, H91 1.10, O113 1.44, Si79 1.88", "H93": "O115 0.97", "O113": "C90 1.44, Ru112 1.88", "O115": "H93 0.97, Ru112 1.87"}, "bader_charges_e": {"C90": -0.25, "H93": 0.57, "O113": -0.94, "O115": -0.96}, "gap_eV": {"r²SCAN+rVV10": 1.49, "HSE06-D3(BJ)": 2.88}, "dipole_e_Å": -0.18}]}, {"sort": "an attack at a C–H bond of the inhibitor's, whose carbon is bonded to O", "equation": "[CO₂]H* + RuO₄ → [CO₂]ORuO₂(OH)*", "outcome": "DFT converged a saddle, which in the learned potential leads from the whole precursor to the products. On the way in between the inhibitors, the potential found no hump that lay above both its own top of the reaction and a level 1.1 eV under the gas.", "values": [{"quantity": "energy of the saddle, from the layer and the gas apart", "eV": {"r²SCAN+rVV10": 0.34, "HSE06-D3(BJ)": 0.29, "optB88-vdW": 0.25, "rev-vdW-DF2": 0.35, "ωB97M-V": 0.64}, "agreement": "The slab's 5 methods with dispersion agree on the sign, and span 0.39 eV, or 115% of r²SCAN+rVV10's value."}, {"quantity": "barrier, from the bound precursor to the saddle", "eV": {"r²SCAN+rVV10": 0.91, "HSE06-D3(BJ)": 0.93, "optB88-vdW": 0.9, "rev-vdW-DF2": 0.78, "ωB97M-V": 1.2}, "agreement": "The slab's 5 methods with dispersion span 0.42 eV, or 46% of r²SCAN+rVV10's value."}, {"quantity": "reaction energy with all the products on the surface, from the layer and the gas apart", "eV": {"r²SCAN+rVV10": -1.98, "HSE06-D3(BJ)": -2.84, "optB88-vdW": -1.7, "rev-vdW-DF2": -1.55, "ωB97M-V": -3.2}, "agreement": "The slab's 5 methods with dispersion agree on the sign, and span 1.65 eV, or 83% of r²SCAN+rVV10's value."}], "states": [{"state": "the reaction's top", "energy_eV": 0.34, "lengths_Å": {"H111–O113": 1.25, "C109–O114": 2.12, "C109–H111": 1.31}, "height_of_its_Ru_above_the_undisturbed_layer's_highest_heavy_atom_Å": 0.6, "bonded_neighbours_Å": {"C109": "O108 1.19, O110 1.32, H111 1.31", "H111": "O113 1.25, C109 1.31", "O113": "H111 1.25, Ru112 1.76", "O114": "Ru112 1.73"}, "bader_charges_e": {"C109": 1.72, "H111": 0.35, "O113": -0.71, "O114": -0.66}, "gap_eV": {"r²SCAN+rVV10": 1.8, "HSE06-D3(BJ)": 2.77}, "dipole_e_Å": -0.29}, {"state": "the products on the surface", "energy_eV": -1.98, "lengths_Å": {"H111–O113": 0.99, "C109–O114": 1.33, "C109–H111": 2.35}, "height_of_its_Ru_above_the_undisturbed_layer's_highest_heavy_atom_Å": -0.2, "bonded_neighbours_Å": {"C109": "O108 1.21, O110 1.33, O114 1.33", "H111": "O113 0.99", "O113": "H111 0.99, Ru112 1.86", "O114": "C109 1.33, Ru112 1.96"}, "bader_charges_e": {"C109": 2.35, "H111": 0.63, "O113": -0.95, "O114": -1.08}, "gap_eV": {"r²SCAN+rVV10": 1.49, "HSE06-D3(BJ)": 2.98}, "dipole_e_Å": -0.49}], "positions_Å": {"the reaction's top": "O108 11.86 -1.03 16.63; C109 11.99 0.14 16.46; O110 11.25 0.98 15.77; H111 12.70 0.85 17.30; Ru112 14.83 1.60 16.67; O113 13.52 1.63 17.84; O114 13.91 0.55 15.65; O115 15.06 3.10 15.95; O116 16.18 0.82 17.30"}}], "not_searched": ["The clean face's reaction O–H* + RuO₄ → O–RuO₃(OH)* wasn't searched here."], "rates": {"celsius": [150, 250, 350], "gas_pressure_Pa": 10, "log10_collisions_with_a_site_per_second": [4.3, 4.3, 4.2], "the_whole_molecule": {"vibrations": "estimated", "entropy_of_adsorption_J_per_mol_K_at_250_C_and_1_bar": -141, "desorption": {"log10_prefactor_per_second_at_250_C": 15.4, "arrhenius_activation_energy_eV_at_250_C": {"r²SCAN+rVV10": 0.46, "rev-vdW-DF2": 0.32, "optB88-vdW": 0.55, "HSE06-D3(BJ)": 0.53, "ωB97M-V": 0.45}, "log10_rate_constant_per_second": {"r²SCAN+rVV10": [9.9, 10.9, 11.6], "rev-vdW-DF2": [11.6, 12.4, 12.8], "optB88-vdW": [8.9, 10.1, 11.0], "HSE06-D3(BJ)": [9.1, 10.3, 11.1], "ωB97M-V": [10.0, 11.1, 11.8], "spread": [2.7, 2.3, 1.8]}}, "log10_share_of_sites_taken_if_it_did_not_react": {"r²SCAN+rVV10": [-5.6, -6.7, -7.4], "rev-vdW-DF2": [-7.3, -8.1, -8.6], "optB88-vdW": [-4.6, -5.9, -6.8], "HSE06-D3(BJ)": [-4.8, -6.1, -6.9], "ωB97M-V": [-5.7, -6.8, -7.6], "spread": [2.7, 2.2, 1.8]}}, "reactions": [{"equation": "C–H* + RuO₄ → C–(RuO₄·H)*", "note": "By r²SCAN+rVV10 at 350 °C its product mostly falls back, so its rate rests on the assumed further step, and would be higher if that is quicker.", "vibrations": "from the clean face and estimated", "over_its_transition_state_from_the_bound_molecule": {"log10_prefactor_per_second_at_250_C": 11.4, "log10_rate_constant_per_second": {"r²SCAN+rVV10": [-3.3, -0.5, 1.4], "rev-vdW-DF2": [-2.1, 0.5, 2.2], "optB88-vdW": [-2.9, -0.2, 1.7], "HSE06-D3(BJ)": [-2.3, 0.4, 2.1], "ωB97M-V": [-3.3, -0.5, 1.4], "spread": [1.2, 1.0, 0.8]}}, "log10_rate_per_site_per_second_if_it_were_the_only_reaction": {"r²SCAN+rVV10": [-8.9, -7.2, -6.7], "rev-vdW-DF2": [-9.4, -8.1, -8.7], "optB88-vdW": [-7.5, -6.5, -7.3], "HSE06-D3(BJ)": [-7.1, -5.7, -4.8], "ωB97M-V": [-9.0, -7.3, -6.1], "spread": [2.3, 2.4, 3.9]}}, {"equation": "[CO₂]H* + RuO₄ → [CO₂]ORuO₂(OH)*, where the inhibitor's group is in square brackets", "vibrations": "calculated and estimated", "over_its_transition_state_from_the_bound_molecule": {"log10_prefactor_per_second_at_250_C": 11.9, "arrhenius_activation_energy_eV_at_250_C": {"r²SCAN+rVV10": 0.79, "rev-vdW-DF2": 0.66, "optB88-vdW": 0.78, "HSE06-D3(BJ)": 0.81, "ωB97M-V": 1.08}, "log10_rate_constant_per_second": {"r²SCAN+rVV10": [2.5, 4.3, 5.5], "rev-vdW-DF2": [4.1, 5.6, 6.6], "optB88-vdW": [2.6, 4.4, 5.6], "HSE06-D3(BJ)": [2.3, 4.1, 5.4], "ωB97M-V": [-0.9, 1.5, 3.2], "spread": [5.0, 4.1, 3.4]}}, "log10_reverse_rate_constant_per_second": {"r²SCAN+rVV10": [-12.4, -7.5, -4.1], "rev-vdW-DF2": [-7.5, -3.5, -0.8], "optB88-vdW": [-8.0, -3.9, -1.1], "HSE06-D3(BJ)": [-22.1, -15.3, -10.7], "ωB97M-V": [-30.5, -22.1, -16.4], "spread": [23.0, 18.6, 15.6]}, "log10_chance_that_a_colliding_molecule_reacts_before_it_leaves": {"r²SCAN+rVV10": [-7.4, -6.7, -6.1], "rev-vdW-DF2": [-7.5, -6.8, -6.3], "optB88-vdW": [-6.3, -5.8, -5.4], "HSE06-D3(BJ)": [-6.8, -6.2, -5.8], "ωB97M-V": [-11.0, -9.6, -8.6], "spread": [4.7, 3.8, 3.2]}, "log10_rate_per_site_per_second_if_it_were_the_only_reaction": {"r²SCAN+rVV10": [-3.1, -2.4, -1.9], "rev-vdW-DF2": [-3.2, -2.5, -2.1], "optB88-vdW": [-2.0, -1.5, -1.2], "HSE06-D3(BJ)": [-2.5, -2.0, -1.5], "ωB97M-V": [-6.7, -5.3, -4.3], "spread": [4.7, 3.8, 3.1]}}]}}, "run_times": ["annealing of the layer with the learned potential PET-MAD and D3(BJ), 2 runs (111 to 113 atoms): 305 to 342 s each on 16 vCPUs (AMD EPYC).", "search for the precursor's poses on the layer with the learned potential PET-MAD and D3(BJ), 2 runs (116 to 118 atoms): 634 to 708 s each on 16 vCPUs (AMD EPYC).", "search for the precursor's reaction in the layer with the learned potential PET-MAD and D3(BJ), 4 runs (116 to 118 atoms): 1,172 to 2,125 s each on 16 vCPUs (AMD EPYC, Intel Xeon).", "r²SCAN+rVV10 relaxation of a molecule in the DFT code, with the learned potential PET-MAD choosing the steps (5 atoms): 27 s on 8 vCPUs (AMD EPYC).", "r²SCAN+rVV10 single point of a molecule in the DFT code, with a search for lower electronic states (5 atoms): 35 s on 8 vCPUs (AMD EPYC).", "r²SCAN+rVV10 relaxation, with the learned potential PET-MAD choosing the steps, 14 runs (111 to 118 atoms): 27 to 222 s each on 16 vCPUs (AMD EPYC, Intel Xeon).", "anneals by molecular dynamics, and relaxations with a learned potential, and not DFT, 6 runs (116 to 118 atoms): 107 to 187 s each on one shared H100.", "r²SCAN+rVV10 single point, with a search for lower electronic states, 12 runs (111 to 118 atoms): 93 to 343 s each on 16 vCPUs (AMD EPYC, Intel Xeon).", "r²SCAN+rVV10 search for a saddle in the DFT code, with the learned potential PET-MAD choosing the steps, 4 runs (116 to 118 atoms): 88 to 289 s each on 16 vCPUs (AMD EPYC, Intel Xeon).", "rev-vdW-DF2 single point, with a search for lower electronic states, 2 runs (111 to 113 atoms): 33 to 35 s each on 16 vCPUs (AMD EPYC).", "optB88-vdW single point, with a search for lower electronic states, 2 runs (111 to 113 atoms): 33 to 54 s each on 16 vCPUs (AMD EPYC).", "HSE06-D3(BJ) single point, with a search for lower electronic states, 2 runs (111 to 113 atoms): 492 to 1,250 s each on 16 vCPUs (Intel Xeon).", "ωB97M-V single point, with a search for lower electronic states, 2 runs (111 to 113 atoms): 421 to 491 s each on 16 vCPUs (AMD EPYC).", "rev-vdW-DF2 single point of a molecule in the DFT code, with a search for lower electronic states (5 atoms): 14 s on 8 vCPUs (AMD EPYC).", "optB88-vdW single point of a molecule in the DFT code, with a search for lower electronic states (5 atoms): 13 s on 8 vCPUs (AMD EPYC).", "HSE06-D3(BJ) single point of a molecule in the DFT code, with a search for lower electronic states (5 atoms): 16 s on 8 vCPUs (AMD EPYC).", "ωB97M-V single point of a molecule in the DFT code, with a search for lower electronic states (5 atoms): 36 s on 8 vCPUs (AMD EPYC).", "rev-vdW-DF2 single points on 5 structures in the DFT code, with a search for lower electronic states, 2 runs (116 to 118 atoms): 266 to 302 s each on 16 vCPUs (AMD EPYC).", "optB88-vdW single points on 5 structures in the DFT code, with a search for lower electronic states, 2 runs (116 to 118 atoms): 305 to 1,216 s each on 16 vCPUs (Intel Xeon).", "HSE06-D3(BJ) single points on 5 structures in the DFT code, with a search for lower electronic states, 2 runs (116 to 118 atoms): 1,696 to 3,268 s each on 16 vCPUs (AMD EPYC, Intel Xeon).", "ωB97M-V single points on 5 structures in the DFT code, with a search for lower electronic states, 2 runs (116 to 118 atoms): 10,690 to 13,934 s each on 16 vCPUs (Intel Xeon).", "r²SCAN+rVV10 force constants by finite differences in the DFT code, 4 runs (111 to 118 atoms): 291 to 1,018 s each on 16 vCPUs (Intel Xeon).", "r²SCAN+rVV10 force constants by finite differences in the DFT code (5 atoms): 96 s on 8 vCPUs (AMD EPYC)."]}